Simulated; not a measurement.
{"formula": "CaLu2O4", "space_group": "Pnma", "property": "self-trapping of a carrier as a small polaron", "of": {"carrier": "hole"}, "method": {"name": "r²SCAN supercell at one k-point, searched from several distortions in PBEsol, with the carrier's self-interaction avoided by taking its energy from an orbital of the distorted, neutral cell and its forces from a run with a twentieth of it, and corrected for the cell's size", "program": "VASP 6.6.1, with our DFT code for the permittivities, and pydefect 0.10.1 for the correction", "known_error": "In 34 cases in oxides and halides, of which only three were free holes, it agreed with measurement on whether a carrier traps itself."}, "notes": ["The remaining notes are on the crystal's structure and ground state.", "The gap in r²SCAN is typically 20 to 30% too narrow, by our tests."], "structure": {"cell": {"a": 9.692, "b": 3.285, "c": 11.549}, "sites": [["Ca", "4c", 0.2454, 0.25, 0.1489], ["Lu", "4c", 0.0769, 0.25, 0.8895], ["Lu", "4c", 0.0786, 0.25, 0.3876], ["O", "4c", 0.0781, 0.25, 0.5801], ["O", "4c", 0.2866, 0.25, 0.8185], ["O", "4c", 0.3685, 0.25, 0.5214], ["O", "4c", 0.491, 0.25, 0.2858]], "relaxed_in": "r²SCAN", "starting_structure": "a measured one from the Crystallography Open Database"}, "values": {"trapping_energy_eV": null}, "ground_state": {"method": "r²SCAN", "program": "our DFT code", "energy_above_hull_meV_per_atom": 32, "magnetic_order": "none"}, "notes_on_the_results": {"notes": ["The supercell has 84 atoms, and its images lie 9.7 Å apart. In that cell, at one mean-value k-point, away from Γ, VASP relaxed six starting distortions with PBEsol, and then with r²SCAN the two lowest that stayed localised. In r²SCAN, at that k-point, the undistorted cell's highest filled orbital is 67% on O and 33% on Lu, counting only what lies within spheres about the atoms. The hole's level is the energy of the highest filled orbital of the distorted, neutral cell.", "Self-trapping energy: not settled, since r²SCAN puts Lu's 4f levels so high that they make much of the valence-band top, from which the hole's energy is counted.", "In the lowest state whose relaxation finished in r²SCAN, the hole traps itself and gains 0.32 eV over a free one at the valence-band top, and its level lies 0.91 eV above that edge. These numbers, and the structure below, are only for information and may be wrong.", "25% of its orbital is on one Lu, with 28% in all on two O nearby. The Lu's 6 bonds to O, of 2.14 to 2.30 Å, shorten by between 0.01 and 0.06 Å.", "These energies already include pydefect's correction for the cell's small size, mostly for the ions' polarisation beyond it. It lowers the hole's energy by 0.38 eV and deepens its level by 0.75 eV, but those parts depend on the supercell. The correction uses a high-frequency permittivity of 3.9 to 4.1 by axis, and a static permittivity of 18 to 48 by axis."]}, "run_times": {"this_property": ["Our DFT code, r²SCAN single point (28 atoms, 24 k-points): 21 s on 4 vCPUs (Intel Xeon 6975P-C).", "Our DFT code, r²SCAN DFPT Γ-point phonons, permittivity and Born charges with their ground state (28 atoms, 24 k-points, further k-points of its own for the field's response): 1.8 min on 16 vCPUs (AMD EPYC).", "pydefect, finite-size charge corrections, 9 runs: 4 to 7 s each on 4 vCPUs (Intel Xeon), summing to 49 s."]}}